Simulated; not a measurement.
{"series": "on hydroxylated α-Al₂O₃(0001), with 15.3 bridging OH per nm²: POL₃ binds at O–H and loses L as HL", "what_changes": "the ligand L", "about": "These values are gathered from the members' own records, and the series may have further members that aren't given here. A pair of members is compared in the methods that have both. The methods disagree on it if two put it in opposite orders, each by more than any stated margin, and it's otherwise too close to tell if one is within that margin. Signs are counted likewise. A percentage is null where the mean size is within the margin. Agreement between methods doesn't show that they're right.", "quantities": [{"quantity": "the barrier from the lowest earlier minimum on the surface to the saddle, in eV", "methods_and_checks": ["Plane-wave PAW DFT on slabs in VASP 6.6.1, with no zero-point terms. A learned potential proposed the structures, r²SCAN+rVV10 converged them, and any other method is a single point on those. This sort of step missed our check against measurements. Against 4 measured apparent activation energies, of silanes with silica's OH and of water with Al–CH₃, with zero-point terms added, r²SCAN+rVV10 was off by 0.27 eV on average (31% of their mean size), and too low in 2. On the same structures the error was 0.26 eV (30%) in HSE06-D3(BJ), 0.28 eV (33%) in rev-vdW-DF2, 0.48 eV (56%) in RPBE. Of 5 differences over 0.3 eV between those cases, r²SCAN+rVV10 had the right sign in 3, and was off by 0.45 eV (55%) on average. One reference was measured in supercritical CO₂, and one is our slope through two measured rates. No barrier of a metal precursor, or on a nitride, was checked. As a rough test of energies, one molecule's ligand exchanges in r²SCAN+rVV10 released this share of a whole cycle's measured heat, which includes the film's condensation: 72% for Al₂O₃. These checks, and any counts of repeated searches, are from calculations in our DFT code, another code. On our DFT code's structures for 81 cases, VASP's barriers and energies differed from that code's by a mean 0.016 eV in r²SCAN+rVV10 (1.4% of their mean size), by 0.009 eV or less in HSE06-D3(BJ) and RPBE (under 1%), and by 0.031 eV in rev-vdW-DF2 (3%). In the 38 quickest of 64 cases that were repeated whole, r²SCAN+rVV10's values differed by a median 0.013 eV (1%). But three of those searches ended with another path or site, and had values up to fourfold, or 1.5 eV, apart. RPBE has no dispersion term, so can put a state that dispersion binds, as it does a large adsorbed molecule, far too high. The methods' agreement is therefore also counted without it."], "members": [{"member": "Cl", "note": "Its own record lists a doubt. Its largest rise ends at a product far above its lowest. Its barrier is out of a deeper well, in which a bond has already changed. Its saddle is very loose, or another motion's.", "r²SCAN+rVV10": 1.46, "HSE06-D3(BJ)": 1.51, "rev-vdW-DF2": 1.36, "RPBE": 1.32}, {"member": "OMe", "note": "Its own record lists a doubt. Its saddle is very loose, or another motion's.", "r²SCAN+rVV10": 1.78, "HSE06-D3(BJ)": 1.76, "rev-vdW-DF2": 1.59, "RPBE": 2.16}], "agreement": {"margin": 0.03, "all methods but RPBE": {"on_each_member's_sign": {"agree": 2, "disagree": 0}, "on_each_pair's_order": {"agree": 1, "disagree": 0}}, "all methods": {"on_each_member's_sign": {"agree": 2, "disagree": 0}, "on_each_pair's_order": {"agree": 1, "disagree": 0}}, "HSE06-D3(BJ) against r²SCAN+rVV10": {"on_each_member's_sign": {"agree": 2, "disagree": 0}, "on_each_pair's_order": {"agree": 1, "disagree": 0}, "mean_difference": 0.015, "mean_absolute_difference_as_percent_of_the_mean_size": 2.2, "mean_absolute_difference_in_changes_between_members_as_percent_of_their_mean_size": 21.9}, "rev-vdW-DF2 against r²SCAN+rVV10": {"on_each_member's_sign": {"agree": 2, "disagree": 0}, "on_each_pair's_order": {"agree": 1, "disagree": 0}, "mean_difference": -0.145, "mean_absolute_difference_as_percent_of_the_mean_size": 9.0, "mean_absolute_difference_in_changes_between_members_as_percent_of_their_mean_size": 28.1}, "RPBE against r²SCAN+rVV10": {"on_each_member's_sign": {"agree": 2, "disagree": 0}, "on_each_pair's_order": {"agree": 1, "disagree": 0}, "mean_difference": 0.12, "mean_absolute_difference_as_percent_of_the_mean_size": 16.0, "mean_absolute_difference_in_changes_between_members_as_percent_of_their_mean_size": 162.5}}}, {"quantity": "the largest rise on the whole way from the reactants to the products, any desorption included, in eV", "methods_and_checks": ["Plane-wave PAW DFT on slabs in VASP 6.6.1, with no zero-point terms. A learned potential proposed the structures, r²SCAN+rVV10 converged them, and any other method is a single point on those. This sort of step missed our check against measurements. Against 4 measured apparent activation energies, of silanes with silica's OH and of water with Al–CH₃, with zero-point terms added, r²SCAN+rVV10 was off by 0.27 eV on average (31% of their mean size), and too low in 2. On the same structures the error was 0.26 eV (30%) in HSE06-D3(BJ), 0.28 eV (33%) in rev-vdW-DF2, 0.48 eV (56%) in RPBE. Of 5 differences over 0.3 eV between those cases, r²SCAN+rVV10 had the right sign in 3, and was off by 0.45 eV (55%) on average. One reference was measured in supercritical CO₂, and one is our slope through two measured rates. No barrier of a metal precursor, or on a nitride, was checked. As a rough test of energies, one molecule's ligand exchanges in r²SCAN+rVV10 released this share of a whole cycle's measured heat, which includes the film's condensation: 72% for Al₂O₃. These checks, and any counts of repeated searches, are from calculations in our DFT code, another code. On our DFT code's structures for 81 cases, VASP's barriers and energies differed from that code's by a mean 0.016 eV in r²SCAN+rVV10 (1.4% of their mean size), by 0.009 eV or less in HSE06-D3(BJ) and RPBE (under 1%), and by 0.031 eV in rev-vdW-DF2 (3%). In the 38 quickest of 64 cases that were repeated whole, r²SCAN+rVV10's values differed by a median 0.013 eV (1%). But three of those searches ended with another path or site, and had values up to fourfold, or 1.5 eV, apart. RPBE has no dispersion term, so can put a state that dispersion binds, as it does a large adsorbed molecule, far too high. The methods' agreement is therefore also counted without it."], "members": [{"member": "Cl", "note": "Its own record lists a doubt. Its largest rise ends at a product far above its lowest. Its barrier is out of a deeper well, in which a bond has already changed.", "r²SCAN+rVV10": 1.93, "HSE06-D3(BJ)": 1.99, "rev-vdW-DF2": 1.77, "RPBE": 1.52}, {"member": "OMe", "note": "Its own record lists a doubt. Its saddle is very loose, or another motion's.", "r²SCAN+rVV10": 1.78, "HSE06-D3(BJ)": 1.76, "rev-vdW-DF2": 1.59, "RPBE": 2.43}], "agreement": {"margin": 0.03, "all methods but RPBE": {"on_each_member's_sign": {"agree": 2, "disagree": 0}, "on_each_pair's_order": {"agree": 1, "disagree": 0}}, "all methods": {"on_each_member's_sign": {"agree": 2, "disagree": 0}, "on_each_pair's_order": {"agree": 0, "disagree": 1}}, "HSE06-D3(BJ) against r²SCAN+rVV10": {"on_each_member's_sign": {"agree": 2, "disagree": 0}, "on_each_pair's_order": {"agree": 1, "disagree": 0}, "mean_difference": 0.02, "mean_absolute_difference_as_percent_of_the_mean_size": 2.2, "mean_absolute_difference_in_changes_between_members_as_percent_of_their_mean_size": 53.3}, "rev-vdW-DF2 against r²SCAN+rVV10": {"on_each_member's_sign": {"agree": 2, "disagree": 0}, "on_each_pair's_order": {"agree": 1, "disagree": 0}, "mean_difference": -0.175, "mean_absolute_difference_as_percent_of_the_mean_size": 9.4, "mean_absolute_difference_in_changes_between_members_as_percent_of_their_mean_size": 20.0}, "RPBE against r²SCAN+rVV10": {"on_each_member's_sign": {"agree": 2, "disagree": 0}, "on_each_pair's_order": {"agree": 0, "disagree": 1}, "mean_difference": 0.12, "mean_absolute_difference_as_percent_of_the_mean_size": 28.6, "mean_absolute_difference_in_changes_between_members_as_percent_of_their_mean_size": 706.7}}}, {"quantity": "the saddle's energy from the gas, in eV", "methods_and_checks": ["Plane-wave PAW DFT on slabs in VASP 6.6.1, with no zero-point terms. A learned potential proposed the structures, r²SCAN+rVV10 converged them, and any other method is a single point on those. This sort of step missed our check against measurements. Against 4 measured apparent activation energies, of silanes with silica's OH and of water with Al–CH₃, with zero-point terms added, r²SCAN+rVV10 was off by 0.27 eV on average (31% of their mean size), and too low in 2. On the same structures the error was 0.26 eV (30%) in HSE06-D3(BJ), 0.28 eV (33%) in rev-vdW-DF2, 0.48 eV (56%) in RPBE. Of 5 differences over 0.3 eV between those cases, r²SCAN+rVV10 had the right sign in 3, and was off by 0.45 eV (55%) on average. One reference was measured in supercritical CO₂, and one is our slope through two measured rates. No barrier of a metal precursor, or on a nitride, was checked. As a rough test of energies, one molecule's ligand exchanges in r²SCAN+rVV10 released this share of a whole cycle's measured heat, which includes the film's condensation: 72% for Al₂O₃. These checks, and any counts of repeated searches, are from calculations in our DFT code, another code. On our DFT code's structures for 81 cases, VASP's barriers and energies differed from that code's by a mean 0.016 eV in r²SCAN+rVV10 (1.4% of their mean size), by 0.009 eV or less in HSE06-D3(BJ) and RPBE (under 1%), and by 0.031 eV in rev-vdW-DF2 (3%). In the 38 quickest of 64 cases that were repeated whole, r²SCAN+rVV10's values differed by a median 0.013 eV (1%). But three of those searches ended with another path or site, and had values up to fourfold, or 1.5 eV, apart. RPBE has no dispersion term, so can put a state that dispersion binds, as it does a large adsorbed molecule, far too high. The methods' agreement is therefore also counted without it."], "members": [{"member": "Cl", "note": "Its own record lists a doubt. Its largest rise ends at a product far above its lowest. Its barrier is out of a deeper well, in which a bond has already changed.", "r²SCAN+rVV10": 0.65, "HSE06-D3(BJ)": 0.48, "rev-vdW-DF2": 0.58, "RPBE": 1.52}, {"member": "OMe", "note": "Its own record lists a doubt. Its saddle is very loose, or another motion's.", "r²SCAN+rVV10": 0.94, "HSE06-D3(BJ)": 0.88, "rev-vdW-DF2": 0.86, "RPBE": 2.43}], "agreement": {"margin": 0.03, "all methods but RPBE": {"on_each_member's_sign": {"agree": 2, "disagree": 0}, "on_each_pair's_order": {"agree": 1, "disagree": 0}}, "all methods": {"on_each_member's_sign": {"agree": 2, "disagree": 0}, "on_each_pair's_order": {"agree": 1, "disagree": 0}}, "HSE06-D3(BJ) against r²SCAN+rVV10": {"on_each_member's_sign": {"agree": 2, "disagree": 0}, "on_each_pair's_order": {"agree": 1, "disagree": 0}, "mean_difference": -0.115, "mean_absolute_difference_as_percent_of_the_mean_size": 14.5, "mean_absolute_difference_in_changes_between_members_as_percent_of_their_mean_size": 37.9}, "rev-vdW-DF2 against r²SCAN+rVV10": {"on_each_member's_sign": {"agree": 2, "disagree": 0}, "on_each_pair's_order": {"agree": 1, "disagree": 0}, "mean_difference": -0.075, "mean_absolute_difference_as_percent_of_the_mean_size": 9.4, "mean_absolute_difference_in_changes_between_members_as_percent_of_their_mean_size": 3.4}, "RPBE against r²SCAN+rVV10": {"on_each_member's_sign": {"agree": 2, "disagree": 0}, "on_each_pair's_order": {"agree": 1, "disagree": 0}, "mean_difference": 1.18, "mean_absolute_difference_as_percent_of_the_mean_size": 148.4, "mean_absolute_difference_in_changes_between_members_as_percent_of_their_mean_size": 213.8}}}, {"quantity": "the adsorption energy, in eV", "methods_and_checks": ["Plane-wave PAW DFT on slabs in VASP 6.6.1, with no zero-point terms. A learned potential proposed the structures, r²SCAN+rVV10 converged them, and any other method is a single point on those. This sort of step missed our check against measurements. Against 4 measured apparent activation energies, of silanes with silica's OH and of water with Al–CH₃, with zero-point terms added, r²SCAN+rVV10 was off by 0.27 eV on average (31% of their mean size), and too low in 2. On the same structures the error was 0.26 eV (30%) in HSE06-D3(BJ), 0.28 eV (33%) in rev-vdW-DF2, 0.48 eV (56%) in RPBE. Of 5 differences over 0.3 eV between those cases, r²SCAN+rVV10 had the right sign in 3, and was off by 0.45 eV (55%) on average. One reference was measured in supercritical CO₂, and one is our slope through two measured rates. No barrier of a metal precursor, or on a nitride, was checked. As a rough test of energies, one molecule's ligand exchanges in r²SCAN+rVV10 released this share of a whole cycle's measured heat, which includes the film's condensation: 72% for Al₂O₃. These checks, and any counts of repeated searches, are from calculations in our DFT code, another code. On our DFT code's structures for 81 cases, VASP's barriers and energies differed from that code's by a mean 0.016 eV in r²SCAN+rVV10 (1.4% of their mean size), by 0.009 eV or less in HSE06-D3(BJ) and RPBE (under 1%), and by 0.031 eV in rev-vdW-DF2 (3%). In the 38 quickest of 64 cases that were repeated whole, r²SCAN+rVV10's values differed by a median 0.013 eV (1%). But three of those searches ended with another path or site, and had values up to fourfold, or 1.5 eV, apart. RPBE has no dispersion term, so can put a state that dispersion binds, as it does a large adsorbed molecule, far too high. The methods' agreement is therefore also counted without it."], "members": [{"member": "Cl", "note": "Its own record lists a doubt. Its largest rise ends at a product far above its lowest. Its barrier is out of a deeper well, in which a bond has already changed.", "r²SCAN+rVV10": -0.58, "HSE06-D3(BJ)": -0.67, "rev-vdW-DF2": -0.51, "RPBE": 0.19}, {"member": "OMe", "note": "Its own record lists a doubt.", "r²SCAN+rVV10": -0.84, "HSE06-D3(BJ)": -0.88, "rev-vdW-DF2": -0.73, "RPBE": 0.27}], "agreement": {"margin": 0.03, "all methods but RPBE": {"on_each_member's_sign": {"agree": 2, "disagree": 0}, "on_each_pair's_order": {"agree": 1, "disagree": 0}}, "all methods": {"on_each_member's_sign": {"agree": 0, "disagree": 2}, "on_each_pair's_order": {"agree": 0, "disagree": 1}}, "HSE06-D3(BJ) against r²SCAN+rVV10": {"on_each_member's_sign": {"agree": 2, "disagree": 0}, "on_each_pair's_order": {"agree": 1, "disagree": 0}, "mean_difference": -0.065, "mean_absolute_difference_as_percent_of_the_mean_size": 9.2, "mean_absolute_difference_in_changes_between_members_as_percent_of_their_mean_size": 19.2}, "rev-vdW-DF2 against r²SCAN+rVV10": {"on_each_member's_sign": {"agree": 2, "disagree": 0}, "on_each_pair's_order": {"agree": 1, "disagree": 0}, "mean_difference": 0.09, "mean_absolute_difference_as_percent_of_the_mean_size": 12.7, "mean_absolute_difference_in_changes_between_members_as_percent_of_their_mean_size": 15.4}, "RPBE against r²SCAN+rVV10": {"on_each_member's_sign": {"agree": 0, "disagree": 2}, "on_each_pair's_order": {"agree": 0, "disagree": 1}, "mean_difference": 0.94, "mean_absolute_difference_as_percent_of_the_mean_size": 132.4, "mean_absolute_difference_in_changes_between_members_as_percent_of_their_mean_size": 130.8}}}, {"quantity": "the reaction energy, in eV", "methods_and_checks": ["Plane-wave PAW DFT on slabs in VASP 6.6.1, with no zero-point terms. A learned potential proposed the structures, r²SCAN+rVV10 converged them, and any other method is a single point on those. This sort of step missed our check against measurements. Against 4 measured apparent activation energies, of silanes with silica's OH and of water with Al–CH₃, with zero-point terms added, r²SCAN+rVV10 was off by 0.27 eV on average (31% of their mean size), and too low in 2. On the same structures the error was 0.26 eV (30%) in HSE06-D3(BJ), 0.28 eV (33%) in rev-vdW-DF2, 0.48 eV (56%) in RPBE. Of 5 differences over 0.3 eV between those cases, r²SCAN+rVV10 had the right sign in 3, and was off by 0.45 eV (55%) on average. One reference was measured in supercritical CO₂, and one is our slope through two measured rates. No barrier of a metal precursor, or on a nitride, was checked. As a rough test of energies, one molecule's ligand exchanges in r²SCAN+rVV10 released this share of a whole cycle's measured heat, which includes the film's condensation: 72% for Al₂O₃. These checks, and any counts of repeated searches, are from calculations in our DFT code, another code. On our DFT code's structures for 81 cases, VASP's barriers and energies differed from that code's by a mean 0.016 eV in r²SCAN+rVV10 (1.4% of their mean size), by 0.009 eV or less in HSE06-D3(BJ) and RPBE (under 1%), and by 0.031 eV in rev-vdW-DF2 (3%). In the 38 quickest of 64 cases that were repeated whole, r²SCAN+rVV10's values differed by a median 0.013 eV (1%). But three of those searches ended with another path or site, and had values up to fourfold, or 1.5 eV, apart. RPBE has no dispersion term, so can put a state that dispersion binds, as it does a large adsorbed molecule, far too high. The methods' agreement is therefore also counted without it."], "members": [{"member": "Cl", "note": "Its own record lists a doubt. Its largest rise ends at a product far above its lowest. Its barrier is out of a deeper well, in which a bond has already changed.", "r²SCAN+rVV10": -1.09, "HSE06-D3(BJ)": -1.26, "rev-vdW-DF2": -0.98, "RPBE": -0.28}, {"member": "OMe", "note": "Its own record lists a doubt.", "r²SCAN+rVV10": -0.7, "HSE06-D3(BJ)": -0.86, "rev-vdW-DF2": -0.64, "RPBE": 0.13}], "agreement": {"margin": 0.03, "all methods but RPBE": {"on_each_member's_sign": {"agree": 2, "disagree": 0}, "on_each_pair's_order": {"agree": 1, "disagree": 0}}, "all methods": {"on_each_member's_sign": {"agree": 1, "disagree": 1}, "on_each_pair's_order": {"agree": 1, "disagree": 0}}, "HSE06-D3(BJ) against r²SCAN+rVV10": {"on_each_member's_sign": {"agree": 2, "disagree": 0}, "on_each_pair's_order": {"agree": 1, "disagree": 0}, "mean_difference": -0.165, "mean_absolute_difference_as_percent_of_the_mean_size": 18.4, "mean_absolute_difference_in_changes_between_members_as_percent_of_their_mean_size": 2.6}, "rev-vdW-DF2 against r²SCAN+rVV10": {"on_each_member's_sign": {"agree": 2, "disagree": 0}, "on_each_pair's_order": {"agree": 1, "disagree": 0}, "mean_difference": 0.085, "mean_absolute_difference_as_percent_of_the_mean_size": 9.5, "mean_absolute_difference_in_changes_between_members_as_percent_of_their_mean_size": 12.8}, "RPBE against r²SCAN+rVV10": {"on_each_member's_sign": {"agree": 1, "disagree": 1}, "on_each_pair's_order": {"agree": 1, "disagree": 0}, "mean_difference": 0.82, "mean_absolute_difference_as_percent_of_the_mean_size": 91.6, "mean_absolute_difference_in_changes_between_members_as_percent_of_their_mean_size": 5.1}}}]}